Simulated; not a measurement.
{"formula": "NbMnNi4", "space_group": "C2/m", "property": "Bader charges", "method": {"name": "r²SCAN, with Bader's analysis of the density", "program": "our DFT code", "known_error": "In our tests on over 100 crystals, our DFT code's and VASP's mean charges of an element differed by 0.01 e in the median, and by about 0.3 e at most, in perchlorates, where our DFT code's match a calculation with all the electrons."}, "notes": ["A Bader charge is not an oxidation state: in a salt it's usually smaller, and in an alloy it also counts how the atoms share the space.", "Our own script averages the atoms' charges, and gives any maximum of the density on a bond between two like atoms of a non-metal or metalloid to those atoms.", "Electrons between the atoms, as in an electride, count as an atom's unless the density has a maximum there.", "The remaining notes are on the crystal's structure and ground state.", "r²SCAN can give a metal moments that are too large, or that the real one lacks, and can choose the wrong order."], "values": {"mean_charges_e": {"Nb": 1.18, "Mn": 0.55, "Ni": -0.43}, "mean_basin_volumes_Å3": {"Nb": 12.6, "Mn": 10.8, "Ni": 12.3}}, "structure": {"cell": {"a": 8.269, "b": 3.397, "c": 5.496, "beta": 109.88}, "sites": [["Nb", "2a", 0, 0, 0], ["Mn", "2c", 0, 0, 0.5], ["Ni", "4i", 0.3328, 0, 0.661], ["Ni", "4i", 0.3332, 0, 0.1707]], "relaxed_in": "r²SCAN", "starting_structure": "a calculated one from the Alexandria database"}, "ground_state": {"method": "r²SCAN", "program": "our DFT code", "energy_above_hull_meV_per_atom": 109, "magnetic_order": "antiferromagnetic"}, "run_times": {"this_property": ["Our DFT code, r²SCAN single point with Bader charges (12 atoms, 735 k-points, spin-polarised): 2.3 min on 16 vCPUs (Intel Xeon)."]}}